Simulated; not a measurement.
{"formula": "Rb2PbCe2S6", "space_group": "C2/m", "property": "Bader charges", "method": {"name": "r²SCAN+rVV10, with Bader's analysis of the density", "program": "our DFT code", "known_error": "In our tests on over 100 crystals, our DFT code's and VASP's mean charges of an element differed by 0.01 e in the median, and by about 0.3 e at most, in perchlorates, where our DFT code's match a calculation with all the electrons."}, "notes": ["A Bader charge is not an oxidation state: in a salt it's usually smaller, and in an alloy it also counts how the atoms share the space.", "Our own script averages the atoms' charges, and gives any maximum of the density on a bond between two like atoms of a non-metal or metalloid to those atoms.", "The values leave out spin–orbit coupling.", "The remaining notes are on the crystal's structure and ground state.", "r²SCAN leaves the 4f electron of trivalent Ce at the Fermi level, which can make an insulator a metal. A partly filled 4f shell has several states in r²SCAN, and a calculation can end in one that is up to 0.1 eV per atom above the lowest."], "caution": "The crystal's structure or ground state is in some doubt; see the notes after the results.", "values": {"mean_charges_e": {"Rb": 0.82, "Pb": 1.06, "Ce": 1.96, "S": -1.11}, "mean_basin_volumes_Å3": {"Rb": 28.9, "Pb": 25.2, "Ce": 18.7, "S": 33.9}}, "structure": {"cell": {"a": 7.142, "b": 12.464, "c": 7.954, "beta": 106.05}, "sites": [["Rb", "4g", 0, 0.1581, 0], ["Pb", "2c", 0, 0, 0.5], ["Ce", "4h", 0, 0.3345, 0.5], ["S", "4i", 0.2972, 0, 0.3059], ["S", "8j", 0.2361, 0.1801, 0.6918]], "relaxed_in": "r²SCAN+rVV10", "starting_structure": "a calculated one from the Alexandria database"}, "ground_state": {"method": "r²SCAN+rVV10", "program": "our DFT code", "energy_above_hull_meV_per_atom": 41, "magnetic_order": "none"}, "notes_on_the_results": {"notes": ["The basins leave out 5% of the cell, where the density is under 0.001 electrons per bohr³.", "The remaining notes are on the crystal's structure and ground state.", "Spin–orbit coupling narrows the gap in r²SCAN+rVV10 little, if at all. In our tests on such compounds of Pb, Bi or Po, that gap was typically 20 to 30% narrower than HSE06's, which may itself be too wide.", "Its Ce comes out tetravalent, with no moment, which is doubtful in a compound without N, O, F or Cl: in our tests Ce was trivalent in all 30 such compounds that had a gap and a measured structure, though most of their formulas ask for that. So the real crystal, if it exists, may have moments on Ce, and then a narrower gap or none, whatever the method's usual error."]}, "run_times": {"this_property": ["Our DFT code, r²SCAN+rVV10 single point with Bader charges (11 atoms, 108 k-points): 15 s on 16 vCPUs (AMD EPYC)."]}}